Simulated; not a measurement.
{"formula": "Ni3Ir", "space_group": "Imm2", "property": "plasma frequency and Fermi velocity", "method": {"name": "r²SCAN", "program": "The DFT code and BoltzTraP2 26.3.1", "known_error": "In our tests on 28 metals, its plasma frequencies missed the measured ones by 13% in the median and were mostly too high, most of all in the magnets Fe and FeSn, at 1.7 and 2.6 times the measured."}, "notes": ["BoltzTraP2 interpolated the bands from 1737 irreducible k-points. The sums over the Fermi surface are at 300 K, without spin–orbit coupling. The plasma frequency is Drude's, unscreened. All electrons are taken to have one mean free path λ, which isn't calculated. Correlations that make electrons heavier are left out.", "These are the figures of the magnetic order that is given, and can change much with that order.", "The remaining notes are on the crystal's structure and ground state.", "r²SCAN can give a metal moments that are too large, or that the real one lacks, and can choose the wrong order."], "values": {"plasma_frequency_eV": 4.78, "rms_fermi_velocity_1e5_m_per_s": 2.79, "resistivity_times_mean_free_path_1e-16_ohm_m2": 7.49, "lowest_plasma_frequency_eV": 3.16, "highest_plasma_frequency_eV": 5.88, "resistivity_times_mean_free_path_along_best_axis_1e-16_ohm_m2": 5.51, "resistivity_times_mean_free_path_along_worst_axis_1e-16_ohm_m2": 12.5, "spin_polarisation_of_current_percent": 11}, "structure": {"cell": {"a": 2.59, "b": 8.237, "c": 4.368}, "sites": [["Ni", "2a", 0, 0, 0], ["Ni", "4d", 0, 0.2517, 0.3409], ["Ir", "2b", 0, 0.5, 0.9973]], "relaxed_in": "r²SCAN", "starting_structure": "a calculated one from the Alexandria database"}, "ground_state": {"method": "r²SCAN", "program": "dft", "energy_above_hull_meV_per_atom": 48, "magnetic_order": "ferromagnetic"}, "notes_on_the_results": {"notes": ["The plasma frequency is 5.88 eV along a, 4.89 along c and 3.16 along b, with a root mean square of 4.78.", "The resistivity times λ is 5.51 × 10⁻¹⁶ Ω m² along a, 7.20 along c and 12.5 along b, with a harmonic mean of 7.49.", "The mean plasma frequency is 3.56 eV for the majority spin and 3.19 eV for the minority spin, which add in squares. In these sums the two spins have 0.26 and 1.04 states per eV and atom, with root-mean-square velocities of 4.65 and 2.09 × 10⁵ m/s. With one relaxation time, the current's spin polarisation is 11%, in favour of the majority spin.", "The remaining notes are on the crystal's structure and ground state.", "Another structure of this formula, one from Alexandria in space group Pnma, lies 34 meV per atom below the crystal."]}, "run_times": {"this_property": ["r²SCAN single point with band energies, 7 runs (4 atoms, 5,184 k-points, spin-polarised): from 33 s (bands at 579 k-points) to 50 s (bands at 320 k-points) on 16 vCPUs (Intel Xeon), summing to 4.7 min.", "BoltzTraP2, band interpolation and Boltzmann transport, 3 runs (4 atoms, 14 bands): from 18 s (249 irreducible k-points) to 31 s (1,737 irreducible k-points) on 4 vCPUs (Intel Xeon), summing to 73 s.", "Together these used 80 vCPU-minutes."]}}